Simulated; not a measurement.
{"formula": "C20H14N4", "space_group": "P-1", "property": "electric field gradients and quadrupole couplings", "method": {"name": "r²SCAN+rVV10", "program": "dft", "known_error": "In our tests on 74 crystals, 83 quadrupole couplings of various elements lay typically 10% from the measured ones, and within 25% four times in five, though small ones can be far off."}, "notes": ["The gradients are for atoms at rest. Vzz is the tensor's principal value of largest size. A coupling is the size of eQVzz/h, for the isotope's tabulated quadrupole moment Q (Stone, IAEA, INDC(NDS)-0833, 2021). A site's number counts its element's sites in the structure's order.", "Our tests had no ²H, and no ¹⁴N in a molecule. Where water or a CH₃, NH₃ or NH₄ group turns, a measured coupling is an average, and can be far smaller.", "The remaining notes are on the crystal's structure and ground state.", "In a crystal of molecules, the gap in r²SCAN+rVV10 was typically 35 to 45% narrower than by G₀W₀ in our tests."], "values": {"sites": {"C1": {"Vzz_1e21_V_per_m2": 3.09, "asymmetry": 0.2}, "C2": {"Vzz_1e21_V_per_m2": 2.57, "asymmetry": 0.21}, "C3": {"Vzz_1e21_V_per_m2": 3.07, "asymmetry": 0.39}, "C4": {"Vzz_1e21_V_per_m2": 2.54, "asymmetry": 0.2}, "C5": {"Vzz_1e21_V_per_m2": -2.57, "asymmetry": 0.54}, "C6": {"Vzz_1e21_V_per_m2": 3.33, "asymmetry": 0.15}, "C7": {"Vzz_1e21_V_per_m2": 2.67, "asymmetry": 0.4}, "C8": {"Vzz_1e21_V_per_m2": -2.78, "asymmetry": 0.47}, "C9": {"Vzz_1e21_V_per_m2": -1.72, "asymmetry": 0.28}, "C10": {"Vzz_1e21_V_per_m2": -2.03, "asymmetry": 0.49}, "H1": {"Vzz_1e21_V_per_m2": 2.89, "asymmetry": 0.05, "isotope": "2H", "quadrupole_coupling_size_MHz": 0.199, "highest_NQR_line_MHz": 0.152}, "H2": {"Vzz_1e21_V_per_m2": 2.73, "asymmetry": 0.1, "isotope": "2H", "quadrupole_coupling_size_MHz": 0.188, "highest_NQR_line_MHz": 0.146}, "H3": {"Vzz_1e21_V_per_m2": 2.74, "asymmetry": 0.07, "isotope": "2H", "quadrupole_coupling_size_MHz": 0.189, "highest_NQR_line_MHz": 0.145}, "H4": {"Vzz_1e21_V_per_m2": 2.87, "asymmetry": 0.05, "isotope": "2H", "quadrupole_coupling_size_MHz": 0.199, "highest_NQR_line_MHz": 0.151}, "H5": {"Vzz_1e21_V_per_m2": 2.88, "asymmetry": 0.07, "isotope": "2H", "quadrupole_coupling_size_MHz": 0.199, "highest_NQR_line_MHz": 0.153}, "H6": {"Vzz_1e21_V_per_m2": 2.93, "asymmetry": 0.11, "isotope": "2H", "quadrupole_coupling_size_MHz": 0.203, "highest_NQR_line_MHz": 0.158}, "H7": {"Vzz_1e21_V_per_m2": 2.95, "asymmetry": 0.09, "isotope": "2H", "quadrupole_coupling_size_MHz": 0.204, "highest_NQR_line_MHz": 0.157}, "N1": {"Vzz_1e21_V_per_m2": -5.8, "asymmetry": 0.23, "Vzz_axis": "at 90° to its shortest bond (to C)", "isotope": "14N", "quadrupole_coupling_size_MHz": 2.86, "highest_NQR_line_MHz": 2.31}, "N2": {"Vzz_1e21_V_per_m2": -7.84, "asymmetry": 0.04, "Vzz_axis": "at 51° to its shortest bond (to C)", "isotope": "14N", "quadrupole_coupling_size_MHz": 3.87, "highest_NQR_line_MHz": 2.94}}}, "structure": {"cell": {"a": 5.64, "b": 7.892, "c": 8.601, "alpha": 94.76, "beta": 106.38, "gamma": 96.07}, "sites": [["C", "2i", 0.0194, 0.2554, 0.3877], ["C", "2i", 0.0472, 0.8722, 0.8897], ["C", "2i", 0.0906, 0.7468, 0.7759], ["C", "2i", 0.113, 0.0024, 0.1704], ["C", "2i", 0.1543, 0.8775, 0.0585], ["C", "2i", 0.18, 0.134, 0.4466], ["C", "2i", 0.225, 0.0108, 0.3413], ["C", "2i", 0.2416, 0.6207, 0.2036], ["C", "2i", 0.4455, 0.5353, 0.2444], ["C", "2i", 0.4574, 0.2625, 0.8871], ["H", "2i", 0.0146, 0.6491, 0.5257], ["H", "2i", 0.0587, 0.6036, 0.2213], ["H", "2i", 0.208, 0.6508, 0.8209], ["H", "2i", 0.263, 0.138, 0.5769], ["H", "2i", 0.343, 0.9158, 0.3877], ["H", "2i", 0.3641, 0.176, 0.9487], ["H", "2i", 0.4671, 0.4244, 0.3103], ["N", "2i", 0.3061, 0.7507, 0.1195], ["N", "2i", 0.3679, 0.3907, 0.812]], "relaxed_in": "r²SCAN+rVV10", "starting_structure": "a measured one from the Crystallography Open Database"}, "ground_state": {"method": "r²SCAN+rVV10", "program": "dft", "energy_above_hull_meV_per_atom": 217, "magnetic_order": "none"}, "notes_on_the_results": {"notes": ["By Löwdin's projections, N1's p orbital along the axis of Vzz holds 1.49 electrons, and the two across it 1.19 each on average; N2's p orbital along the axis of Vzz holds 1.57 electrons, and the two across it 1.17 each on average. These counts move charge from anions to cations, so they compare only between sites with like neighbours, and to about 0.03 electron. In our tests such counts followed large changes of a gradient, but not always those of about 10%.", "The remaining notes are on the crystal's structure and ground state.", "Its volume ends 5% smaller than in the measured structure from which it began. The calculation leaves out thermal and zero-point expansion."]}, "run_times": {"this_property": ["r²SCAN+rVV10 single point with electric field gradients (38 atoms, 112 k-points): 15 s on 16 vCPUs (AMD EPYC).", "r²SCAN+rVV10 single point (38 atoms, 112 k-points): 17 s on 16 vCPUs (AMD EPYC).", "Together these used 8.5 vCPU-minutes."]}}